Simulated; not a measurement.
{"formula": "YTaO4", "space_group": "P2/c", "property": "point defect", "of": {"defect": "Mg on Y's site"}, "method": {"name": "HSE06 supercell at one k-point, with the atoms held where r²SCAN left them after a search in PBEsol, and corrected for its size", "program": "VASP 6.6.1, with our DFT code for the band gap and the permittivities, and pydefect 0.10.1 for the correction", "known_error": "Only two deep acceptors' levels were checked, which were 0.06 and 0.13 eV deeper than measured; it binds localised holes less deeply than our study in r²SCAN, by up to 2 eV in the widest gaps."}, "notes": ["Charges from +3 to −1 were calculated, in a supercell of 72 atoms whose images lie 9.5 Å apart. There, at one mean-value k-point, away from Γ, VASP relaxed 14 defect structures with PBEsol, and then, with r²SCAN, the best at each charge that the defect held. A relaxation stops, often at its first step in the second functional, once it is predicted to gain under 4 meV more in the first or 8 meV in the second, and that gain is counted. One that runs out of steps may have up to 50 meV left. The size correction (after Kumagai and Oba) uses a static permittivity of 13 to 21 by axis.", "This Mg has no valence electron left to give once the defect's charge is −1, so at +3 the further holes are on the host's atoms, some of which may have formed a new bond. Only the nearest neighbours are listed, so longer bonds may be left out.", "The remaining notes are on the crystal's structure and ground state.", "In a wide-gap oxide of Ti, V, Nb, Ta, Mo or W, the gap in r²SCAN is typically 0 to 15% below the measured edge of absorption, by our tests."], "caution": "Some of these results are doubtful; see the notes after them.", "structure": {"cell": {"a": 5.115, "b": 5.459, "c": 5.305, "beta": 96.46}, "sites": [["Y", "2e", 0, 0.234, 0.25], ["Ta", "2f", 0.5, 0.6947, 0.25], ["O", "4g", 0.2512, 0.0841, 0.5994], ["O", "4g", 0.2683, 0.4367, 0.9925]], "relaxed_in": "r²SCAN", "starting_structure": "a measured one from the Crystallography Open Database"}, "values": {"host_band_gap_eV": 5.67, "stable_charges": null, "transition_levels": [{"charges": "+3/+2", "above_valence_band_eV": 0.51, "below_conduction_band_eV": 5.16}, {"charges": "+2/-1", "above_valence_band_eV": null, "below_conduction_band_eV": null}]}, "ground_state": {"method": "r²SCAN", "program": "our DFT code", "energy_above_hull_meV_per_atom": 0, "magnetic_order": "none"}, "notes_on_the_results": {"notes": ["VASP then ran HSE06 on five of the defect's structures and on the perfect cell, with the atoms held. Those are the states that were stable in r²SCAN or might become so, and the hybrid hasn't tested any other charge. The valence-band top is the perfect cell's highest level, moved by r²SCAN's step from its k-point to the true top, and the gap of 5.7 eV is HSE06's by our DFT code. These values leave out spin–orbit coupling, which narrows the ground state's gap by 0.03 eV.", "The study in r²SCAN has these doubts. The closed shell at a charge of +1 came out unstable beside a stable open one, from whose structure it wasn't started. So a lower form or spin of it may have been missed, and its energy and levels aren't settled. By this method a hole also traps itself in the perfect crystal, by 0.50 eV, so no more than the rest of its depth binds it to the defect. The hybrid ran only on its structures, so a level beside a charge of +1 isn't settled here either.", "As the Fermi level rises through the gap, the defect's charge seems to go from +3 to +2, then −1. (+3/+2) lies 0.51 eV above the valence-band top and 5.16 eV below the conduction-band bottom. (+2/−1) isn't settled, and came out 0.90 eV above the valence-band top and 4.78 eV below the conduction-band bottom. It takes more than one electron at once (negative U), and there the charge +1 lies 0.96 eV higher and 0 lies 0.22 eV higher.", "Counting from the valence-band top, the study from r²SCAN's energies, in the same gap, has (+3/+2) at 0.46 eV; (+2/0) unsettled at 0.77 eV; (0/−1) at 0.94 eV. That study's energy at a charge of 0 isn't plain r²SCAN's, whose self-interaction tends to spread a carrier. The trapped hole's energy is taken from its orbital, as calculated in the same structure without that carrier. Not all of that study's levels are settled.", "At a charge of −1, it has 6 O at 2.09 to 2.41 Å, where Y had 8 O at 2.29 to 2.52 Å (of which 2 O are now 3.06 Å away), and lies 0.3 Å off the site. At a charge of +2, with one unpaired electron and 91% of the atoms' spin on two O, it has 6 O at 2.03 to 2.49 Å, where Y had 8 O at 2.29 to 2.52 Å (of which 2 O are now 2.64 to 2.78 Å away), and lies 0.5 Å off the site, and one O atom has moved 1.2 Å towards the defect's site. At a charge of +3, it has 6 O at 2.03 to 2.33 Å, where Y had 8 O at 2.29 to 2.52 Å (of which 2 O are now 2.77 Å away), and lies 0.7 Å off the site, and one O atom has moved 1.6 Å off its site.", "At a charge of +2, HSE06 leaves a force of 1.9 eV/Å, net of any in the perfect cell, on an atom, so that state might gain up to some tenths of an eV by relaxing. With self-interaction taken out, the study in r²SCAN traps a hole 0.94 eV from the valence-band top, at a charge of 0. Methods can differ by half an eV or more on such a carrier, even on one structure.", "In the study in r²SCAN, the last hole at a charge of +3 is bound hardly more deeply, if at all, than one that traps itself in the perfect crystal, which gains 0.50 eV with its self-interaction avoided. So it may belong or pass to the host, and that charge may not be stable. In such a compound of Ta, HSE06's gap may be too wide as well as too narrow, and the levels' depths err with it."]}, "run_times": {"this_property": ["Our DFT code, r²SCAN single point (12 atoms, 72 k-points): 7 s on 4 vCPUs (AMD EPYC).", "Our DFT code, HSE06 single point with band energies (12 atoms, 40 k-points, bands at 4 k-points): 84 s on 16 vCPUs (Intel Xeon).", "Our DFT code, r²SCAN single point with band energies (12 atoms, 126 k-points, bands at 4 k-points): 8 s on 4 vCPUs (AMD EPYC).", "Our DFT code, r²SCAN DFPT Γ-point phonons, permittivity and Born charges with their ground state (12 atoms, 72 k-points, further k-points of its own for the field's response): 16 s on 16 vCPUs (AMD EPYC).", "pydefect, finite-size charge corrections, 28 runs: 2 to 4 s each on 4 vCPUs, summing to 73 s.", "Its runs, timed or not, include those on the perfect crystal, and the semilocal search for the defect's structures."]}}